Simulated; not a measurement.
{"formula": "CaAgAl", "space_group": "Pnma", "property": "Bader charges", "method": {"name": "r²SCAN, with Bader's analysis of the density", "program": "our DFT code", "known_error": "In our tests on over 100 crystals, our DFT code's and VASP's mean charges of an element differed by 0.01 e in the median, and by about 0.3 e at most, in perchlorates, where our DFT code's match a calculation with all the electrons."}, "notes": ["A Bader charge is not an oxidation state: in a salt it's usually smaller, and in an alloy it also counts how the atoms share the space.", "Our own script averages the atoms' charges, and gives any maximum of the density on a bond between two like atoms of a non-metal or metalloid to those atoms.", "Electrons between the atoms, as in an electride, count as an atom's unless the density has a maximum there."], "values": {"mean_charges_e": {"Ca": 1.36, "Ag": -1.72, "Al": 0.36}, "mean_basin_volumes_Å3": {"Ca": 14.6, "Ag": 32.1, "Al": 19.5}}, "structure": {"cell": {"a": 7.279, "b": 4.518, "c": 8.058}, "sites": [["Ca", "4c", 0.0234, 0.25, 0.1781], ["Ag", "4c", 0.2833, 0.25, 0.871], ["Al", "4c", 0.1411, 0.25, 0.5567]], "relaxed_in": "r²SCAN", "starting_structure": "a calculated one from the Open Quantum Materials Database"}, "ground_state": {"method": "r²SCAN", "program": "our DFT code", "energy_above_hull_meV_per_atom": 2, "magnetic_order": "none"}, "run_times": {"this_property": ["Our DFT code, r²SCAN single point with Bader charges (12 atoms, 320 k-points): 38 s on 4 vCPUs (AMD EPYC)."]}}